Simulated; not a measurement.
{"fragment": "Co(CH3NC(CH3)NCH2)", "formula": "CoC4H8N2", "face": "CoAl(110)", "about": "Part of a network of reactions for the thermal atomic layer deposition of CoAl on itself. The slab was cut from the crystal at rev-vdW-DF2's lattice (a = 2.839 Å), and is 6.2 Å thick, with its lowest 50% of atoms held and Al and Co outermost. It's the face that NiAl and RhAl have lowest in rev-vdW-DF2, and its surface energy is 5% above that of CoAl's own lowest, (210), at the middle of the film's range of chemical potentials. In rev-vdW-DF2's tests of this slab with Cl, CO and an adatom, a finer k-mesh than the energies' moved an energy of adsorption by up to 0.02 eV (0.8%), a wider cell (where the site was the same) by 0.006 eV (0.3%), and more held layers by 0.04 eV (1.9%), where the percentages are of those energies' mean size. The clean slab has no moment in rev-vdW-DF2, but r²SCAN+rVV10 has a magnetic state that is 41 meV an atom lower, which isn't used.", "method": "Plane-wave PAW DFT. rev-vdW-DF2 made the structures and vibrations, from starts that learned potentials proposed, and r²SCAN+rVV10, optB88-vdW and RPBE are single points on those structures. optB88-vdW is close kin to rev-vdW-DF2, so their agreement shows little, and RPBE has no dispersion, so it binds large fragments too weakly. A star marks what is adsorbed. Each fragment is alone in its cell on a clean face, where a film that grows is crowded and rough. Energies are electronic, with no zero-point energy unless they say so. The slab is Al32Co32, with its lowest 32 atoms held, in a cell of 0.91 nm² by 25 Å, with a dipole correction. Its k-mesh is 2×2 shifted for structures and 3×3 shifted for energies, which are extrapolated from a Gaussian smearing of 0.2 eV. Each energy had a search for lower electronic states. rev-vdW-DF2's also tested for a magnet, and the other methods have spin only where it found one. Free molecules and solids were relaxed in rev-vdW-DF2 too, in cells and meshes of their own, and each method has one cutoff for them and the slab. Atoms count as bonded within 1.22 times the sum of their covalent radii plus 0.1 Å, and hollows of different stacking aren't told apart. Wavenumbers are with the slab held still, so by the reduced mass the stretch of a bond to one of its atoms is too low, by up to about half where that atom is much the lighter.", "search": "The learned potential PET-MAD relaxed 112 starts, which were made by docking it at random sites. It then tried 96 changes to the lowest. Another learned potential relaxed 144 more starts. DFT relaxed 4 of the proposed structures.", "known_errors": ["Against 9 binding energies of H, O and small molecules on Ru, Rh and Ir, derived from measurements, the mean absolute error was 0.33 eV (29% of the mean size) in rev-vdW-DF2, 0.49 (43%) in r²SCAN+rVV10, 0.33 (29%) in optB88-vdW and 0.29 (25%) in RPBE. In rev-vdW-DF2, all of them were too strong. RPBE's error is mostly that of NH₃ and two alkanes, which it binds too weakly or not at all. In rev-vdW-DF2, 7 differences between them of over 0.2 eV (0.61 on average) were 25% off, and 100% had the right sign. So rev-vdW-DF2 missed our pass mark (0.2 eV and 25%, with differences under 50% off and 85% right in sign). Trends between faces are barely tested. No measured case had a halogen, a precursor or a large ligand, or was on Mo or a compound.", "In all 26 whole reactions that were checked against tabulated enthalpies (of metal halides, carbonyls and RuO₄), all four methods put the way from the gaseous precursor to the film too far uphill, by a mean 1.6 to 1.9 eV a molecule (47% to 57% of the mean size). Their spread doesn't show this error, and how it's shared among the steps is unknown.", "A random 75 early fragments were searched again, about three times as hard and from another seed. In rev-vdW-DF2 that found a state over 0.1 eV lower (3% of a mean formation energy) in 6 of them, by at most 0.8 eV. The larger ones among them had had about 50 to 65 starts on PET-MAD, where later ones have 112."], "first_starts_that_became_something_else_on_PET-MAD": {"CoH(CH3NC(CH3)NCH)*": 4, "Co(CH3NC(CH3)NCH)* + H*": 1}, "formation_energy_eV": {"reaction": "Co(solid) + 4 CH4(g) + 2 NH3(g) → Co(CH3NC(CH3)NCH2)* + 7 H2(g)", "rev-vdW-DF2": 4.04, "optB88-vdW": 3.99, "RPBE": 5.91, "range": "1.92 eV, 41% of their mean size (0.05 eV without RPBE)", "signs": "agree"}, "in_rev-vdW-DF2": {"bonded": "Co to 2 Al and 2 Co; C to 1 Al and 2 Co; H to 1 Co; N to 1 Al and 1 Co", "bonds_to_the_slab_Å": {"Co1–Co(s)": [2.2, 2.31], "Co1–Al(s)": [2.39, 2.85], "C2–Co(s)": [2.03, 2.06], "C2–Al(s)": [2.48], "H4–Co(s)": [1.65], "N5–Al(s)": [2.04], "N5–Co(s)": [2.08]}, "own_bonds_Å": {"C2–H4": 1.22, "C2–N5": 1.43, "N5–C6": 1.39, "C6–C7": 1.5, "Co1–N11": 1.91, "C6–N11": 1.32, "N11–C12": 1.47}, "bader_charge_e": -1.12, "bader_charges_e": {"Co1": -0.09, "C2": -0.07, "N5": -1.29, "C6": 0.97, "C7": 0.01, "N11": -1.14, "C12": 0.32}, "work_function_eV": {"clean": 5.0, "with_it": 3.35}, "d_band_centre_of_the_bonded_atoms_when_clean_eV": -0.72, "moment_of_the_cell_μB": 3.21, "largest_move_of_a_slab_atom_Å": 0.2, "wavenumbers_cm-1": "54 86 103 144 166 175 184 199 222 248 302 313 370 378 473 524 538 626 733 807 934 985 994 1026 1066 1118 1124 1237 1262 1348 1382 1415 1422 1444 1455 1480 1512 1877 2913 2928 2971 2974 2986 2988 3074", "poses_and_their_eV_above_it_on_the_structures_mesh": [["Co to 2 Al and 2 Co; C to 1 Al and 2 Co; H to 1 Co; N to 1 Al and 1 Co", 0.0], ["Co to 2 Al and 2 Co; C to 1 Co; N to 1 Al and 1 Co", 0.13], ["Co to 2 Al and 2 Co; C to 1 Al and 2 Co; H to 1 Co; N to 1 Al and 1 Co", 0.19]], "structure_Å": "Co1 0.00 0.00 1.52; C2 1.50 -4.45 1.46; H3 2.19 -4.80 2.23; H4 0.59 -5.26 1.52; N5 0.98 -3.13 1.63; C6 1.32 -2.35 2.73; C7 2.24 -2.94 3.76; H8 1.84 -3.89 4.15; H9 2.40 -2.27 4.61; H10 3.22 -3.15 3.31; N11 0.86 -1.12 2.80; C12 1.27 -0.25 3.92; H13 0.89 -0.63 4.88; H14 2.36 -0.13 3.96; H15 0.83 0.75 3.76; Al(s) -1.88 1.52 0.02; Al(s) 1.52 -0.80 -0.15; Co(s) 0.58 1.49 -0.15; Co(s) -1.09 -0.78 -0.23; Al(s) 3.15 -5.49 -0.08; Co(s) 0.66 -5.42 -0.12; Co(s) 2.19 -3.23 -0.05; Al(s) -0.33 -3.02 0.08"}, "doubts": ["Some of these results are doubtful; see the notes after them."], "notes_on_the_results": {"doubts": ["It has a moment, but r²SCAN+rVV10 would make the whole slab a magnet. So that method ran without spin, and its energy includes rev-vdW-DF2's change with spin, of -0.28 eV.", "It had the program's warning on its electronic state: lower energy magnetic state.", "The solid metal has r²SCAN+rVV10's own change with spin, which is larger than rev-vdW-DF2's. So no energy against it is given in that method where the surface takes rev-vdW-DF2's."]}, "run_times": ["a search for a fragment's poses with the learned potential PET-MAD (79 atoms): 544 s on 16 vCPUs (AMD EPYC).", "relaxations with a learned potential, and not DFT (79 atoms): 16 s on one shared H100.", "rev-vdW-DF2 relaxation of a slab, 5 runs (64 to 79 atoms): 17 to 280 s each on 16 vCPUs (AMD EPYC).", "rev-vdW-DF2 single point on a slab, with a search for lower electronic states, 4 runs (64 to 79 atoms): 11 to 1,567 s each on 16 vCPUs (AMD EPYC, Intel Xeon).", "r²SCAN+rVV10 single point on a slab, with a search for lower electronic states, 2 runs (64 to 79 atoms): 66 to 135 s each on 16 vCPUs (AMD EPYC, Intel Xeon).", "optB88-vdW single point on a slab, with a search for lower electronic states, 2 runs (64 to 79 atoms): 23 to 602 s each on 16 vCPUs (AMD EPYC).", "RPBE single point on a slab, with a search for lower electronic states, 2 runs (64 to 79 atoms): 18 to 644 s each on 16 vCPUs (AMD EPYC).", "rev-vdW-DF2 force constants of an adsorbate by finite differences in the DFT code, 3 runs (79 atoms): 382 to 463 s each on 16 vCPUs (AMD EPYC)."]}